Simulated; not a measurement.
{"formula": "Y5Rh2Ge", "space_group": "I4/mcm", "property": "Bader charges", "method": {"name": "r²SCAN, with Bader's analysis of an all-electron density by linearised augmented plane waves (LAPW), on the structure that was relaxed by PAW", "program": "The DFT code, after a first analysis in the DFT code", "known_error": "LAPW is used since a first analysis by PAW showed a very flat density between the atoms. There a small change of the density can create, remove or multiply the electrons outside the atoms, and the DFT code warns that even a small error or strain can change an atom's charge by over 1 e. We give no figure for LAPW's own error, and these values are for one functional, one volume and one k-mesh, and for its default basis. A larger basis can still change or remove a faint maximum."}, "notes": ["Sites are numbered by element in the order of the structure's list, and are given only where an element's atoms differ by 0.05 e or more.", "A Bader charge is not an oxidation state: in a salt it's usually smaller, and in an alloy it also counts how the atoms share the space.", "Our own script averages the atoms' charges, and gives any maximum of the density on a bond between two like atoms of a non-metal or metalloid to those atoms.", "Electrons between the atoms, as in an electride, count as an atom's unless the density has a maximum there."], "values": {"mean_charges_e": {"Y": 1.41, "Rh": -2.31, "Ge": -2.35}, "charges_of_unlike_sites_e": {"Y1": 1.48, "Y2": 1.39}, "mean_basin_volumes_Å3": {"Y": 18.3, "Rh": 31.2, "Ge": 38.0}, "electrons_outside_the_atoms_per_formula_unit": 0.08}, "structure": {"cell": {"a": 7.643, "c": 13.175}, "sites": [["Y", "4c", 0, 0, 0], ["Y", "16l", 0.1612, 0.6612, 0.1413], ["Rh", "8h", 0.3637, 0.8637, 0], ["Ge", "4a", 0, 0, 0.25]], "relaxed_in": "r²SCAN", "starting_structure": "a calculated one from the Alexandria database"}, "ground_state": {"method": "r²SCAN", "program": "dft", "energy_above_hull_meV_per_atom": 58, "magnetic_order": "none"}, "notes_on_the_results": {"notes": ["The density has maxima away from the nuclei, whose 0.08 electrons per formula unit belong to no atom.", "Those maxima are faint: on the way to a nearby nucleus the density falls by at most 0.29%. The charges of a formula unit's atoms add up to the electrons outside the atoms, and so depend on them too.", "No other run in this record confirms LAPW's figures."]}, "run_times": {"this_property": ["r²SCAN single point with Bader charges (16 atoms, 245 k-points): 51 s on 4 vCPUs (Intel Xeon).", "r²SCAN all-electron LAPW single point with Bader charges (16 atoms, 245 k-points): 3.0 min on 4 vCPUs (Intel Xeon).", "Together these used 15 vCPU-minutes."]}}